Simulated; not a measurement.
{"material": "amorphous Hf₀.₈Ta₀.₂O₁.₂₈N₀.₅₅ on 4H-SiC", "family": "amorphous insulators on GaN and silicon carbide", "design": {"channel": "4H-SiC", "host": "Hf", "guest": "Ta", "share": 0.2, "nitrogen": 0.3}, "what": "one periodic stack of amorphous Hf₀.₈Ta₀.₂O₁.₂₈N₀.₅₅ and 4H-SiC(0001), with two interfaces", "formula": "Hf28Ta7C120H24N23O51Si120", "method": "Quenched from the melt with the learned potential PET-MAD, and partly relaxed in r²SCAN with the channel's inner planes held. The barriers use this stack's line-up, HSE06 edges for the channel, and dielectric-dependent PBE0 edges for the vibrating glass. The channel is two mirrored halves, whose backs are capped with hydrogen and face each other across a gap.", "check_against_measurements": {"summary": "Barriers for holes were compared with 18 photoemission values from three groups, mostly of simple oxides on GaN. A change of insulator within one group's values was 0.63 eV off, against 1.03 eV for predicting no change, but among the metal oxides alone it was hardly better than predicting no change. Barriers for electrons failed the same check (1.6 eV off, no better than no change), and oxynitrides, the interface's own dipole and the other properties are unchecked.", "properties": {"barrier for holes": {"bar": "missed, with an error in a change of 0.63 eV, where 0.5 was allowed and predicting no change gives 1.03", "least_change_taken_as_resolved": "0.65 eV"}}, "failed": {"barrier for electrons": "an error in a change of 1.63 eV, against a bar of 0.50 and 1.60 for predicting no change"}}, "known_limit": "Against 12 measured cases on GaN and SiC, ten of this method's conduction edges were within about 0.8 eV, as often high as low. MgO's was about 3 eV too low, and that of an oxide of Al and Ti 1.5 eV too high. So a change in the barrier for electrons between insulators was no better than predicting none.", "caveats": ["By our own rule, a cell is partly crystallised if its cations' strongest Bragg peak is over half a perfect crystal's. Glassy ones have 0.15 to 0.4 of it, and some lie between.", "The hybrid's gaps of these glasses can miss those of real films by about 2 eV either way. Silica's is 9.9 eV against a measured 8.9 (Afanas'ev and Stesmans, 2000), and MgO's barriers on GaN are 2.3 eV for holes and 0.1 for electrons, against a measured 1.2 and 2.8 (Supardan and colleagues, 2019)."], "against_photoemission": "This very pair wasn't compared. In the check's HfO₂ on 4H-SiC, the insulator's conduction edge over the channel's valence edge is 0.23 eV above one group's measured value, and the barrier for holes is 0.57 eV above one group's measured value. Nitrogen moves the valence edge, and this design may miss by another amount.", "quench_ps": 13.8, "partly_crystallised": false, "strongest_bragg_peak_of_the_cations": 0.252, "barriers_ev": {"electrons": -0.249, "holes": 1.223}, "r2scan_gap_at_one_k_point_ev": 1.939, "largest_force_left_ev_angstrom": 0.05, "structure_from_learned_potential": {"lattice_angstrom": [[9.228, 5.328, 0.0], [-9.228, 5.328, 0.0], [0.0, 0.0, 43.933]], "sites_fractional": [["Si", 0.0047, 0.5066, 0.6245], ["Si", 0.1683, 0.8388, 0.624], ["Si", 0.9958, 0.001, 0.6208], ["Si", 0.1728, 0.3399, 0.6218], ["Si", 0.3372, 0.6757, 0.624], ["Si", 0.3307, 0.1721, 0.6255], ["Si", 0.5014, 0.5064, 0.6249], ["Si", 0.6679, 0.8435, 0.6239], ["Si", 0.4974, 0.0045, 0.6226], ["Si", 0.6669, 0.3384, 0.6241], ["Si", 0.8419, 0.6739, 0.6249], ["Si", 0.8398, 0.1775, 0.6219], ["C", 0.1687, 0.6725, 0.6098], ["C", 0.3321, 0.0064, 0.6097], ["C", 0.1667, 0.1699, 0.609], ["C", 0.338, 0.5084, 0.6094], ["C", 0.5012, 0.8398, 0.6089], ["C", 0.4994, 0.3374, 0.6103], ["C", 0.671, 0.6738, 0.6114], ["C", 0.8326, 0.0069, 0.6081], ["C", 0.6676, 0.1717, 0.6101], ["C", 0.8355, 0.503, 0.6102], ["C", 0.0031, 0.8369, 0.6085], ["C", 0.006, 0.342, 0.6088], ["Si", 0.1668, 0.6675, 0.5667], ["Si", 0.3326, 0.0012, 0.5666], ["Si", 0.1672, 0.1671, 0.5662], ["Si", 0.3345, 0.5018, 0.5664], ["Si", 0.5001, 0.8342, 0.5663], ["Si", 0.4996, 0.3338, 0.5669], ["Si", 0.6674, 0.6678, 0.5674], ["Si", 0.8327, 0.0009, 0.5658], ["Si", 0.6665, 0.1674, 0.5665], ["Si", 0.8336, 0.5005, 0.5669], ["Si", 0.0005, 0.8332, 0.5661], ["Si", 0.0012, 0.3351, 0.566], ["C", 0.1667, 0.5, 0.5523], ["C", 0.3333, 0.8333, 0.5523], ["C", 0.1667, 1.0, 0.5523], ["C", 0.3333, 0.3333, 0.5523], ["C", 0.5, 0.6667, 0.5523], ["C", 0.5, 0.1667, 0.5523], ["C", 0.6667, 0.5, 0.5523], ["C", 0.8333, 0.8333, 0.5523], ["C", 0.6667, 1.0, 0.5523], ["C", 0.8333, 0.3333, 0.5523], ["C", 0.0, 0.6667, 0.5523], ["C", 0.0, 0.1667, 0.5523], ["Si", 0.1667, 0.5, 0.5091], ["Si", 0.3333, 0.8333, 0.5091], ["Si", 0.1667, 1.0, 0.5091], ["Si", 0.3333, 0.3333, 0.5091], ["Si", 0.5, 0.6667, 0.5091], ["Si", 0.5, 0.1667, 0.5091], ["Si", 0.6667, 0.5, 0.5091], ["Si", 0.8333, 0.8333, 0.5091], ["Si", 0.6667, 1.0, 0.5091], ["Si", 0.8333, 0.3333, 0.5091], ["Si", 0.0, 0.6667, 0.5091], ["Si", 0.0, 0.1667, 0.5091], ["C", 0.1667, 0.6667, 0.4948], ["C", 0.3333, 0.0, 0.4948], ["C", 0.1667, 0.1667, 0.4948], ["C", 0.3333, 0.5, 0.4948], ["C", 0.5, 0.8333, 0.4948], ["C", 0.5, 0.3333, 0.4948], ["C", 0.6667, 0.6667, 0.4948], ["C", 0.8333, 0.0, 0.4948], ["C", 0.6667, 0.1667, 0.4948], ["C", 0.8333, 0.5, 0.4948], ["C", 0.0, 0.8333, 0.4948], ["C", 0.0, 0.3333, 0.4948], ["Si", 0.1667, 0.6667, 0.4518], ["Si", 0.3333, 0.0, 0.4518], ["Si", 0.1667, 0.1667, 0.4518], ["Si", 0.3333, 0.5, 0.4518], ["Si", 0.5, 0.8333, 0.4518], ["Si", 0.5, 0.3333, 0.4518], ["Si", 0.6667, 0.6667, 0.4518], ["Si", 0.8333, 0.0, 0.4518], ["Si", 0.6667, 0.1667, 0.4518], ["Si", 0.8333, 0.5, 0.4518], ["Si", 0.0, 0.8333, 0.4518], ["Si", 0.0, 0.3333, 0.4518], ["C", 1.0, 0.5, 0.4376], ["C", 0.1667, 0.8333, 0.4376], ["C", 0.0, 0.0, 0.4376], ["C", 0.1667, 0.3333, 0.4376], ["C", 0.3333, 0.6667, 0.4376], ["C", 0.3333, 0.1667, 0.4376], ["C", 0.5, 0.5, 0.4376], ["C", 0.6667, 0.8333, 0.4376], ["C", 0.5, 1.0, 0.4376], ["C", 0.6667, 0.3333, 0.4376], ["C", 0.8333, 0.6667, 0.4376], ["C", 0.8333, 0.1667, 0.4376], ["Si", 1.0, 0.5, 0.3945], ["Si", 0.1667, 0.8333, 0.3945], ["Si", 0.0, 0.0, 0.3945], ["Si", 0.1667, 0.3333, 0.3945], ["Si", 0.3333, 0.6667, 0.3945], ["Si", 0.3333, 0.1667, 0.3945], ["Si", 0.5, 0.5, 0.3945], ["Si", 0.6667, 0.8333, 0.3945], ["Si", 0.5, 1.0, 0.3945], ["Si", 0.6667, 0.3333, 0.3945], ["Si", 0.8333, 0.6667, 0.3945], ["Si", 0.8333, 0.1667, 0.3945], ["C", 0.1667, 0.6667, 0.3802], ["C", 0.3333, 0.0, 0.3802], ["C", 0.1667, 0.1667, 0.3802], ["C", 0.3333, 0.5, 0.3802], ["C", 0.5, 0.8333, 0.3802], ["C", 0.5, 0.3333, 0.3802], ["C", 0.6667, 0.6667, 0.3802], ["C", 0.8333, 0.0, 0.3802], ["C", 0.6667, 0.1667, 0.3802], ["C", 0.8333, 0.5, 0.3802], ["C", 0.0, 0.8333, 0.3802], ["C", 0.0, 0.3333, 0.3802], ["H", 0.1667, 0.6667, 0.3558], ["H", 0.3333, 0.0, 0.3558], ["H", 0.1667, 0.1667, 0.3558], ["H", 0.3333, 0.5, 0.3558], ["H", 0.5, 0.8333, 0.3558], ["H", 0.5, 0.3333, 0.3558], ["H", 0.6667, 0.6667, 0.3558], ["H", 0.8333, 0.0, 0.3558], ["H", 0.6667, 0.1667, 0.3558], ["H", 0.8333, 0.5, 0.3558], ["H", 0.0, 0.8333, 0.3558], ["H", 0.0, 0.3333, 0.3558], ["Si", 0.9974, 0.4964, 0.9991], ["Si", 0.1642, 0.8303, 0.999], ["Si", 0.9989, 0.9993, 0.9996], ["Si", 0.1636, 0.3277, 0.0004], ["Si", 0.3287, 0.6602, 0.9997], ["Si", 0.3325, 0.1646, 0.9998], ["Si", 0.4959, 0.4981, 0.0003], ["Si", 0.6681, 0.835, 0.0002], ["Si", 0.4983, 0.9932, 0.9989], ["Si", 0.6611, 0.3316, 0.9975], ["Si", 0.8314, 0.6654, 0.9991], ["Si", 0.8291, 0.1676, 0.0004], ["C", 0.1639, 0.6639, 0.0139], ["C", 0.3323, 0.9968, 0.0139], ["C", 0.1652, 0.163, 0.0142], ["C", 0.3296, 0.4958, 0.0148], ["C", 0.4985, 0.8283, 0.0141], ["C", 0.498, 0.3323, 0.014], ["C", 0.6661, 0.6668, 0.0136], ["C", 0.8328, 0.0015, 0.0142], ["C", 0.6622, 0.1654, 0.0134], ["C", 0.8305, 0.498, 0.0132], ["C", 0.9975, 0.8317, 0.0135], ["C", 0.9974, 0.3311, 0.0143], ["Si", 0.1662, 0.6663, 0.0569], ["Si", 0.3333, 0.9993, 0.0568], ["Si", 0.1665, 0.1659, 0.0572], ["Si", 0.3326, 0.4993, 0.0574], ["Si", 0.4997, 0.8325, 0.0571], ["Si", 0.4999, 0.333, 0.057], ["Si", 0.6668, 0.6668, 0.057], ["Si", 0.8332, 0.0004, 0.0573], ["Si", 0.6656, 0.1668, 0.0567], ["Si", 0.8328, 0.4996, 0.0566], ["Si", 0.9996, 0.8329, 0.0569], ["Si", 0.9995, 0.3332, 0.0573], ["C", 0.1667, 0.5, 0.0715], ["C", 0.3333, 0.8333, 0.0715], ["C", 0.1667, 1.0, 0.0715], ["C", 0.3333, 0.3333, 0.0715], ["C", 0.5, 0.6667, 0.0715], ["C", 0.5, 0.1667, 0.0715], ["C", 0.6667, 0.5, 0.0715], ["C", 0.8333, 0.8333, 0.0715], ["C", 0.6667, 1.0, 0.0715], ["C", 0.8333, 0.3333, 0.0715], ["C", 0.0, 0.6667, 0.0715], ["C", 0.0, 0.1667, 0.0715], ["Si", 0.1667, 0.5, 0.1146], ["Si", 0.3333, 0.8333, 0.1146], ["Si", 0.1667, 1.0, 0.1146], ["Si", 0.3333, 0.3333, 0.1146], ["Si", 0.5, 0.6667, 0.1146], ["Si", 0.5, 0.1667, 0.1146], ["Si", 0.6667, 0.5, 0.1146], ["Si", 0.8333, 0.8333, 0.1146], ["Si", 0.6667, 1.0, 0.1146], ["Si", 0.8333, 0.3333, 0.1146], ["Si", 0.0, 0.6667, 0.1146], ["Si", 0.0, 0.1667, 0.1146], ["C", 0.1667, 0.6667, 0.129], ["C", 0.3333, 0.0, 0.129], ["C", 0.1667, 0.1667, 0.129], ["C", 0.3333, 0.5, 0.129], ["C", 0.5, 0.8333, 0.129], ["C", 0.5, 0.3333, 0.129], ["C", 0.6667, 0.6667, 0.129], ["C", 0.8333, 0.0, 0.129], ["C", 0.6667, 0.1667, 0.129], ["C", 0.8333, 0.5, 0.129], ["C", 0.0, 0.8333, 0.129], ["C", 0.0, 0.3333, 0.129], ["Si", 0.1667, 0.6667, 0.1719], ["Si", 0.3333, 0.0, 0.1719], ["Si", 0.1667, 0.1667, 0.1719], ["Si", 0.3333, 0.5, 0.1719], ["Si", 0.5, 0.8333, 0.1719], ["Si", 0.5, 0.3333, 0.1719], ["Si", 0.6667, 0.6667, 0.1719], ["Si", 0.8333, 0.0, 0.1719], ["Si", 0.6667, 0.1667, 0.1719], ["Si", 0.8333, 0.5, 0.1719], ["Si", 0.0, 0.8333, 0.1719], ["Si", 0.0, 0.3333, 0.1719], ["C", 1.0, 0.5, 0.1861], ["C", 0.1667, 0.8333, 0.1861], ["C", 0.0, 0.0, 0.1861], ["C", 0.1667, 0.3333, 0.1861], ["C", 0.3333, 0.6667, 0.1861], ["C", 0.3333, 0.1667, 0.1861], ["C", 0.5, 0.5, 0.1861], ["C", 0.6667, 0.8333, 0.1861], ["C", 0.5, 1.0, 0.1861], ["C", 0.6667, 0.3333, 0.1861], ["C", 0.8333, 0.6667, 0.1861], ["C", 0.8333, 0.1667, 0.1861], ["Si", 1.0, 0.5, 0.2292], ["Si", 0.1667, 0.8333, 0.2292], ["Si", 0.0, 0.0, 0.2292], ["Si", 0.1667, 0.3333, 0.2292], ["Si", 0.3333, 0.6667, 0.2292], ["Si", 0.3333, 0.1667, 0.2292], ["Si", 0.5, 0.5, 0.2292], ["Si", 0.6667, 0.8333, 0.2292], ["Si", 0.5, 1.0, 0.2292], ["Si", 0.6667, 0.3333, 0.2292], ["Si", 0.8333, 0.6667, 0.2292], ["Si", 0.8333, 0.1667, 0.2292], ["C", 0.1667, 0.6667, 0.2436], ["C", 0.3333, 0.0, 0.2436], ["C", 0.1667, 0.1667, 0.2436], ["C", 0.3333, 0.5, 0.2436], ["C", 0.5, 0.8333, 0.2436], ["C", 0.5, 0.3333, 0.2436], ["C", 0.6667, 0.6667, 0.2436], ["C", 0.8333, 0.0, 0.2436], ["C", 0.6667, 0.1667, 0.2436], ["C", 0.8333, 0.5, 0.2436], ["C", 0.0, 0.8333, 0.2436], ["C", 0.0, 0.3333, 0.2436], ["H", 0.1667, 0.6667, 0.268], ["H", 0.3333, 0.0, 0.268], ["H", 0.1667, 0.1667, 0.268], ["H", 0.3333, 0.5, 0.268], ["H", 0.5, 0.8333, 0.268], ["H", 0.5, 0.3333, 0.268], ["H", 0.6667, 0.6667, 0.268], ["H", 0.8333, 0.0, 0.268], ["H", 0.6667, 0.1667, 0.268], ["H", 0.8333, 0.5, 0.268], ["H", 0.0, 0.8333, 0.268], ["H", 0.0, 0.3333, 0.268], ["N", 0.6393, 0.0901, 0.7092], ["N", 0.6266, 0.5043, 0.8067], ["Hf", 0.1279, 0.6691, 0.8054], ["Hf", 0.071, 0.221, 0.7467], ["N", 0.2491, 0.325, 0.8891], ["Hf", 0.0161, 0.8764, 0.8638], ["O", 0.156, 0.3206, 0.9634], ["Ta", 0.0522, 0.1823, 0.8783], ["O", 0.4639, 0.7714, 0.728], ["O", 0.0988, 0.7955, 0.8941], ["O", 0.4809, 0.5855, 0.7613], ["Hf", 0.2241, 0.9994, 0.7547], ["N", 0.1707, 0.0744, 0.8522], ["O", 0.861, 0.2015, 0.6593], ["O", 0.9242, 0.6034, 0.7844], ["N", 0.6615, 0.3408, 0.9581], ["O", 0.1873, 0.3463, 0.6592], ["N", 0.4921, 0.4941, 0.6641], ["N", 0.324, 0.6431, 0.9607], ["Hf", 0.47, 0.8914, 0.8096], ["O", 0.8896, 0.1488, 0.7778], ["N", 0.8229, 0.8325, 0.835], ["N", 0.9992, 0.4902, 0.9595], ["O", 0.0781, 0.0578, 0.7764], ["O", 0.2333, 0.3718, 0.7836], ["Hf", 0.7839, 0.0306, 0.6897], ["O", 0.6806, 0.8538, 0.9616], ["Hf", 0.4316, 0.5284, 0.8058], ["Hf", 0.373, 0.2204, 0.871], ["Ta", 0.4362, 0.5244, 0.8824], ["O", 0.9988, 0.7273, 0.8322], ["N", 0.8578, 0.5404, 0.7163], ["N", 0.8651, 0.6707, 0.6635], ["Hf", 0.0393, 0.3566, 0.6894], ["O", 0.3521, 0.0005, 0.7173], ["O", 0.1906, 0.6794, 0.7129], ["O", 0.698, 0.2203, 0.895], ["Hf", 0.1151, 0.0314, 0.6905], ["Hf", 0.1805, 0.194, 0.8121], ["O", 0.8157, 0.5136, 0.9118], ["O", 0.3402, 0.8647, 0.8449], ["O", 0.986, 0.002, 0.9622], ["Hf", 0.6973, 0.8372, 0.8737], ["O", 0.7643, 0.9596, 0.7329], ["Hf", 0.7095, 0.1217, 0.7546], ["Hf", 0.3362, 0.9972, 0.9409], ["O", 0.6747, 0.6843, 0.7126], ["N", 0.7109, 0.3171, 0.7666], ["Hf", 0.8091, 0.3282, 0.931], ["O", 0.3486, 0.6985, 0.6607], ["Hf", 0.0031, 0.6639, 0.9342], ["Ta", 0.893, 0.4554, 0.7512], ["Ta", 0.8112, 0.6732, 0.8069], ["O", 0.2459, 0.8603, 0.7827], ["Hf", 0.22, 0.7018, 0.8779], ["Hf", 0.3829, 0.8372, 0.6943], ["Hf", 0.5527, 0.2703, 0.8004], ["O", 0.3683, 0.3564, 0.8341], ["Hf", 0.5485, 0.045, 0.8777], ["N", 0.0594, 0.8609, 0.7199], ["Hf", 0.5148, 0.169, 0.6926], ["O", 0.3341, 0.1577, 0.9626], ["O", 0.169, 0.8403, 0.6621], ["N", 0.0029, 0.1877, 0.8364], ["O", 0.4775, 0.0059, 0.66], ["O", 0.5115, 0.3472, 0.7113], ["O", 0.6396, 0.8926, 0.7839], ["N", 0.4919, 0.9709, 0.96], ["N", 0.9189, 0.9662, 0.8924], ["O", 0.8283, 0.6607, 0.9605], ["O", 0.6662, 0.9587, 0.9057], ["Hf", 0.6436, 0.5034, 0.9339], ["O", 0.0714, 0.5478, 0.9058], ["O", 0.5168, 0.1877, 0.8434], ["O", 0.8231, 0.1698, 0.962], ["N", 0.6454, 0.9728, 0.843], ["O", 0.0184, 0.5069, 0.6622], ["O", 0.3529, 0.1782, 0.7852], ["O", 0.2344, 0.1718, 0.7266], ["O", 0.3941, 0.0929, 0.899], ["O", 0.326, 0.6041, 0.9004], ["O", 0.0987, 0.5354, 0.7688], ["O", 0.959, 0.2309, 0.9109], ["O", 0.1493, 0.5754, 0.8419], ["Hf", 0.8547, 0.0277, 0.9354], ["Hf", 0.6892, 0.5318, 0.6895], ["N", 0.0051, 0.1419, 0.7027], ["O", 0.6684, 0.8707, 0.6606], ["O", 0.3934, 0.8651, 0.9044], ["N", 0.3164, 0.1746, 0.6658], ["Hf", 0.2876, 0.5893, 0.7472], ["Hf", 0.1705, 0.474, 0.9364], ["Hf", 0.4912, 0.7968, 0.936], ["O", 0.6572, 0.3362, 0.662], ["O", 0.5001, 0.647, 0.8468], ["O", 0.5026, 0.5041, 0.9633], ["N", 0.156, 0.8294, 0.9598], ["N", 0.9295, 0.3118, 0.7308], ["Hf", 0.8186, 0.0135, 0.8149], ["O", 0.9727, 0.9825, 0.6571], ["O", 0.5379, 0.0697, 0.7851], ["O", 0.7963, 0.763, 0.7715], ["Ta", 0.0216, 0.7001, 0.6945], ["Ta", 0.6502, 0.7671, 0.747], ["Ta", 0.3481, 0.3537, 0.6908], ["N", 0.2308, 0.4215, 0.7172], ["N", 0.5991, 0.6704, 0.9055], ["O", 0.3508, 0.6789, 0.795], ["O", 0.5259, 0.4065, 0.8928]]}, "structure_after_r2scan": {"lattice_angstrom": [[9.228, 5.328, 0.0], [-9.228, 5.328, 0.0], [0.0, 0.0, 43.933]], "sites_fractional": [["Si", 0.0049, 0.5032, 0.6245], ["Si", 0.1673, 0.8365, 0.6235], ["Si", 0.993, 0.9969, 0.6216], ["Si", 0.1723, 0.3369, 0.6223], ["Si", 0.3359, 0.6721, 0.6239], ["Si", 0.3306, 0.1686, 0.6253], ["Si", 0.5014, 0.503, 0.6255], ["Si", 0.6656, 0.8385, 0.6241], ["Si", 0.497, 0.0008, 0.6224], ["Si", 0.6667, 0.3345, 0.6239], ["Si", 0.8409, 0.6696, 0.6252], ["Si", 0.839, 0.1747, 0.6224], ["C", 0.168, 0.67, 0.6098], ["C", 0.3322, 0.0035, 0.6095], ["C", 0.1648, 0.1664, 0.6095], ["C", 0.3373, 0.5051, 0.6097], ["C", 0.5003, 0.8364, 0.6088], ["C", 0.4995, 0.3349, 0.6104], ["C", 0.6702, 0.6705, 0.6117], ["C", 0.831, 0.0038, 0.6086], ["C", 0.6673, 0.1685, 0.61], ["C", 0.8352, 0.4997, 0.6102], ["C", 0.0016, 0.8347, 0.6087], ["C", 0.0055, 0.3386, 0.6091], ["Si", 0.1666, 0.6671, 0.5667], ["Si", 0.3326, 0.0007, 0.5665], ["Si", 0.1667, 0.1664, 0.5664], ["Si", 0.3345, 0.5012, 0.5666], ["Si", 0.5, 0.8337, 0.5662], ["Si", 0.4996, 0.3334, 0.567], ["Si", 0.6673, 0.6671, 0.5675], ["Si", 0.8324, 0.0005, 0.566], ["Si", 0.6667, 0.1668, 0.5665], ["Si", 0.8337, 0.4999, 0.5669], ["Si", 0.0002, 0.8329, 0.5662], ["Si", 0.0011, 0.3345, 0.5662], ["C", 0.1667, 0.5, 0.5523], ["C", 0.3333, 0.8333, 0.5523], ["C", 0.1667, 1.0, 0.5523], ["C", 0.3333, 0.3333, 0.5523], ["C", 0.5, 0.6667, 0.5523], ["C", 0.5, 0.1667, 0.5523], ["C", 0.6667, 0.5, 0.5523], ["C", 0.8333, 0.8333, 0.5523], ["C", 0.6667, 1.0, 0.5523], ["C", 0.8333, 0.3333, 0.5523], ["C", 0.0, 0.6667, 0.5523], ["C", 0.0, 0.1667, 0.5523], ["Si", 0.1667, 0.5, 0.5091], ["Si", 0.3333, 0.8333, 0.5091], ["Si", 0.1667, 1.0, 0.5091], ["Si", 0.3333, 0.3333, 0.5091], ["Si", 0.5, 0.6667, 0.5091], ["Si", 0.5, 0.1667, 0.5091], ["Si", 0.6667, 0.5, 0.5091], ["Si", 0.8333, 0.8333, 0.5091], ["Si", 0.6667, 1.0, 0.5091], ["Si", 0.8333, 0.3333, 0.5091], ["Si", 0.0, 0.6667, 0.5091], ["Si", 0.0, 0.1667, 0.5091], ["C", 0.1667, 0.6667, 0.4948], ["C", 0.3333, 0.0, 0.4948], ["C", 0.1667, 0.1667, 0.4948], ["C", 0.3333, 0.5, 0.4948], ["C", 0.5, 0.8333, 0.4948], ["C", 0.5, 0.3333, 0.4948], ["C", 0.6667, 0.6667, 0.4948], ["C", 0.8333, 0.0, 0.4948], ["C", 0.6667, 0.1667, 0.4948], ["C", 0.8333, 0.5, 0.4948], ["C", 0.0, 0.8333, 0.4948], ["C", 0.0, 0.3333, 0.4948], ["Si", 0.1667, 0.6667, 0.4518], ["Si", 0.3333, 0.0, 0.4518], ["Si", 0.1667, 0.1667, 0.4518], ["Si", 0.3333, 0.5, 0.4518], ["Si", 0.5, 0.8333, 0.4518], ["Si", 0.5, 0.3333, 0.4518], ["Si", 0.6667, 0.6667, 0.4518], ["Si", 0.8333, 0.0, 0.4518], ["Si", 0.6667, 0.1667, 0.4518], ["Si", 0.8333, 0.5, 0.4518], ["Si", 0.0, 0.8333, 0.4518], ["Si", 0.0, 0.3333, 0.4518], ["C", 1.0, 0.5, 0.4376], ["C", 0.1667, 0.8333, 0.4376], ["C", 0.0, 0.0, 0.4376], ["C", 0.1667, 0.3333, 0.4376], ["C", 0.3333, 0.6667, 0.4376], ["C", 0.3333, 0.1667, 0.4376], ["C", 0.5, 0.5, 0.4376], ["C", 0.6667, 0.8333, 0.4376], ["C", 0.5, 1.0, 0.4376], ["C", 0.6667, 0.3333, 0.4376], ["C", 0.8333, 0.6667, 0.4376], ["C", 0.8333, 0.1667, 0.4376], ["Si", 1.0, 0.5, 0.3945], ["Si", 0.1667, 0.8333, 0.3945], ["Si", 0.0, 0.0, 0.3945], ["Si", 0.1667, 0.3333, 0.3945], ["Si", 0.3333, 0.6667, 0.3945], ["Si", 0.3333, 0.1667, 0.3945], ["Si", 0.5, 0.5, 0.3945], ["Si", 0.6667, 0.8333, 0.3945], ["Si", 0.5, 1.0, 0.3945], ["Si", 0.6667, 0.3333, 0.3945], ["Si", 0.8333, 0.6667, 0.3945], ["Si", 0.8333, 0.1667, 0.3945], ["C", 0.1667, 0.6667, 0.3802], ["C", 0.3333, 0.0, 0.3802], ["C", 0.1667, 0.1667, 0.3802], ["C", 0.3333, 0.5, 0.3802], ["C", 0.5, 0.8333, 0.3802], ["C", 0.5, 0.3333, 0.3802], ["C", 0.6667, 0.6667, 0.3802], ["C", 0.8333, 0.0, 0.3802], ["C", 0.6667, 0.1667, 0.3802], ["C", 0.8333, 0.5, 0.3802], ["C", 0.0, 0.8333, 0.3802], ["C", 0.0, 0.3333, 0.3802], ["H", 0.1667, 0.6667, 0.3558], ["H", 0.3333, 0.0, 0.3558], ["H", 0.1667, 0.1667, 0.3558], ["H", 0.3333, 0.5, 0.3558], ["H", 0.5, 0.8333, 0.3558], ["H", 0.5, 0.3333, 0.3558], ["H", 0.6667, 0.6667, 0.3558], ["H", 0.8333, 0.0, 0.3558], ["H", 0.6667, 0.1667, 0.3558], ["H", 0.8333, 0.5, 0.3558], ["H", 0.0, 0.8333, 0.3558], ["H", 0.0, 0.3333, 0.3558], ["Si", 0.9983, 0.4963, 0.0001], ["Si", 0.1644, 0.8296, 0.9996], ["Si", 0.9996, 0.9982, 0.0003], ["Si", 0.1649, 0.327, 0.0013], ["Si", 0.3299, 0.6597, 0.0001], ["Si", 0.3329, 0.1632, 0.0001], ["Si", 0.4965, 0.4967, 0.0008], ["Si", 0.6692, 0.8344, 0.0004], ["Si", 0.4982, 0.992, 0.9984], ["Si", 0.6625, 0.3305, 0.9981], ["Si", 0.832, 0.6645, 0.9998], ["Si", 0.831, 0.1666, 0.0004], ["C", 0.165, 0.6637, 0.0143], ["C", 0.3332, 0.9963, 0.014], ["C", 0.1664, 0.1622, 0.0146], ["C", 0.3307, 0.4953, 0.0151], ["C", 0.4995, 0.8283, 0.014], ["C", 0.4983, 0.3308, 0.0141], ["C", 0.6665, 0.666, 0.0137], ["C", 0.8336, 0.0009, 0.0144], ["C", 0.6632, 0.1637, 0.0131], ["C", 0.8309, 0.4972, 0.0137], ["C", 0.9977, 0.8308, 0.0139], ["C", 0.9982, 0.3302, 0.0146], ["Si", 0.1664, 0.6662, 0.0571], ["Si", 0.3335, 0.9992, 0.0569], ["Si", 0.1668, 0.1657, 0.0574], ["Si", 0.3329, 0.4992, 0.0576], ["Si", 0.4997, 0.8324, 0.0571], ["Si", 0.4998, 0.3326, 0.057], ["Si", 0.6668, 0.6667, 0.0571], ["Si", 0.8333, 0.0004, 0.0574], ["Si", 0.6656, 0.1662, 0.0566], ["Si", 0.8327, 0.4994, 0.0568], ["Si", 0.9996, 0.8327, 0.0571], ["Si", 0.9994, 0.3329, 0.0574], ["C", 0.1667, 0.5, 0.0715], ["C", 0.3333, 0.8333, 0.0715], ["C", 0.1667, 1.0, 0.0715], ["C", 0.3333, 0.3333, 0.0715], ["C", 0.5, 0.6667, 0.0715], ["C", 0.5, 0.1667, 0.0715], ["C", 0.6667, 0.5, 0.0715], ["C", 0.8333, 0.8333, 0.0715], ["C", 0.6667, 1.0, 0.0715], ["C", 0.8333, 0.3333, 0.0715], ["C", 0.0, 0.6667, 0.0715], ["C", 0.0, 0.1667, 0.0715], ["Si", 0.1667, 0.5, 0.1146], ["Si", 0.3333, 0.8333, 0.1146], ["Si", 0.1667, 1.0, 0.1146], ["Si", 0.3333, 0.3333, 0.1146], ["Si", 0.5, 0.6667, 0.1146], ["Si", 0.5, 0.1667, 0.1146], ["Si", 0.6667, 0.5, 0.1146], ["Si", 0.8333, 0.8333, 0.1146], ["Si", 0.6667, 1.0, 0.1146], ["Si", 0.8333, 0.3333, 0.1146], ["Si", 0.0, 0.6667, 0.1146], ["Si", 0.0, 0.1667, 0.1146], ["C", 0.1667, 0.6667, 0.129], ["C", 0.3333, 0.0, 0.129], ["C", 0.1667, 0.1667, 0.129], ["C", 0.3333, 0.5, 0.129], ["C", 0.5, 0.8333, 0.129], ["C", 0.5, 0.3333, 0.129], ["C", 0.6667, 0.6667, 0.129], ["C", 0.8333, 0.0, 0.129], ["C", 0.6667, 0.1667, 0.129], ["C", 0.8333, 0.5, 0.129], ["C", 0.0, 0.8333, 0.129], ["C", 0.0, 0.3333, 0.129], ["Si", 0.1667, 0.6667, 0.1719], ["Si", 0.3333, 0.0, 0.1719], ["Si", 0.1667, 0.1667, 0.1719], ["Si", 0.3333, 0.5, 0.1719], ["Si", 0.5, 0.8333, 0.1719], ["Si", 0.5, 0.3333, 0.1719], ["Si", 0.6667, 0.6667, 0.1719], ["Si", 0.8333, 0.0, 0.1719], ["Si", 0.6667, 0.1667, 0.1719], ["Si", 0.8333, 0.5, 0.1719], ["Si", 0.0, 0.8333, 0.1719], ["Si", 0.0, 0.3333, 0.1719], ["C", 1.0, 0.5, 0.1861], ["C", 0.1667, 0.8333, 0.1861], ["C", 0.0, 0.0, 0.1861], ["C", 0.1667, 0.3333, 0.1861], ["C", 0.3333, 0.6667, 0.1861], ["C", 0.3333, 0.1667, 0.1861], ["C", 0.5, 0.5, 0.1861], ["C", 0.6667, 0.8333, 0.1861], ["C", 0.5, 1.0, 0.1861], ["C", 0.6667, 0.3333, 0.1861], ["C", 0.8333, 0.6667, 0.1861], ["C", 0.8333, 0.1667, 0.1861], ["Si", 1.0, 0.5, 0.2292], ["Si", 0.1667, 0.8333, 0.2292], ["Si", 0.0, 0.0, 0.2292], ["Si", 0.1667, 0.3333, 0.2292], ["Si", 0.3333, 0.6667, 0.2292], ["Si", 0.3333, 0.1667, 0.2292], ["Si", 0.5, 0.5, 0.2292], ["Si", 0.6667, 0.8333, 0.2292], ["Si", 0.5, 1.0, 0.2292], ["Si", 0.6667, 0.3333, 0.2292], ["Si", 0.8333, 0.6667, 0.2292], ["Si", 0.8333, 0.1667, 0.2292], ["C", 0.1667, 0.6667, 0.2436], ["C", 0.3333, 0.0, 0.2436], ["C", 0.1667, 0.1667, 0.2436], ["C", 0.3333, 0.5, 0.2436], ["C", 0.5, 0.8333, 0.2436], ["C", 0.5, 0.3333, 0.2436], ["C", 0.6667, 0.6667, 0.2436], ["C", 0.8333, 0.0, 0.2436], ["C", 0.6667, 0.1667, 0.2436], ["C", 0.8333, 0.5, 0.2436], ["C", 0.0, 0.8333, 0.2436], ["C", 0.0, 0.3333, 0.2436], ["H", 0.1667, 0.6667, 0.268], ["H", 0.3333, 0.0, 0.268], ["H", 0.1667, 0.1667, 0.268], ["H", 0.3333, 0.5, 0.268], ["H", 0.5, 0.8333, 0.268], ["H", 0.5, 0.3333, 0.268], ["H", 0.6667, 0.6667, 0.268], ["H", 0.8333, 0.0, 0.268], ["H", 0.6667, 0.1667, 0.268], ["H", 0.8333, 0.5, 0.268], ["H", 0.0, 0.8333, 0.268], ["H", 0.0, 0.3333, 0.268], ["N", 0.6408, 0.0764, 0.7094], ["N", 0.6378, 0.4974, 0.8049], ["Hf", 0.137, 0.6559, 0.8076], ["Hf", 0.0752, 0.2066, 0.7468], ["N", 0.2575, 0.31, 0.8823], ["Hf", 0.0224, 0.861, 0.8645], ["O", 0.1592, 0.3203, 0.9643], ["Ta", 0.0565, 0.1625, 0.8762], ["O", 0.473, 0.7598, 0.7275], ["O", 0.1139, 0.7937, 0.8958], ["O", 0.4826, 0.574, 0.7615], ["Hf", 0.2256, 0.9772, 0.7533], ["N", 0.1785, 0.0571, 0.8529], ["O", 0.8603, 0.1969, 0.6601], ["O", 0.9416, 0.6138, 0.7818], ["N", 0.6648, 0.3388, 0.9586], ["O", 0.1893, 0.3436, 0.6599], ["N", 0.4956, 0.4895, 0.6651], ["N", 0.3264, 0.6434, 0.961], ["Hf", 0.4652, 0.8796, 0.808], ["O", 0.893, 0.1243, 0.7769], ["N", 0.825, 0.8084, 0.8381], ["N", 0.9998, 0.4905, 0.9605], ["O", 0.0793, 0.0306, 0.7763], ["O", 0.2339, 0.3467, 0.7853], ["Hf", 0.792, 0.0211, 0.6885], ["O", 0.6821, 0.8546, 0.9622], ["Hf", 0.4329, 0.5028, 0.8047], ["Hf", 0.3849, 0.209, 0.8692], ["Ta", 0.4357, 0.5117, 0.8837], ["O", 0.9968, 0.7012, 0.8343], ["N", 0.8632, 0.5248, 0.7152], ["N", 0.8638, 0.6614, 0.6637], ["Hf", 0.0407, 0.3506, 0.6904], ["O", 0.3545, 0.9884, 0.7156], ["O", 0.1989, 0.6727, 0.7131], ["O", 0.713, 0.2163, 0.8951], ["Hf", 0.1183, 0.0193, 0.6898], ["Hf", 0.1836, 0.1648, 0.8108], ["O", 0.8166, 0.5127, 0.9126], ["O", 0.3074, 0.8237, 0.8398], ["O", 0.9897, 0.0008, 0.963], ["Hf", 0.7068, 0.8292, 0.8749], ["O", 0.7696, 0.9463, 0.7311], ["Hf", 0.7172, 0.1138, 0.7547], ["Hf", 0.3325, 0.9943, 0.9401], ["O", 0.6891, 0.6671, 0.7165], ["N", 0.7264, 0.3124, 0.7693], ["Hf", 0.8129, 0.3291, 0.9317], ["O", 0.3464, 0.6911, 0.6606], ["Hf", 0.0046, 0.6641, 0.9347], ["Ta", 0.9017, 0.4493, 0.7516], ["Ta", 0.8208, 0.6633, 0.8068], ["O", 0.2578, 0.841, 0.7801], ["Hf", 0.2176, 0.6806, 0.8775], ["Hf", 0.3957, 0.8318, 0.6941], ["Hf", 0.5503, 0.2547, 0.8004], ["O", 0.3937, 0.3148, 0.8274], ["Hf", 0.5664, 0.041, 0.8776], ["N", 0.0579, 0.8459, 0.719], ["Hf", 0.521, 0.1606, 0.6923], ["O", 0.3345, 0.1523, 0.9628], ["O", 0.165, 0.8397, 0.6617], ["N", 0.9943, 0.1464, 0.835], ["O", 0.4796, 0.9999, 0.6599], ["O", 0.5107, 0.3355, 0.7113], ["O", 0.6317, 0.8896, 0.7809], ["N", 0.4873, 0.9672, 0.9592], ["N", 0.9273, 0.953, 0.8934], ["O", 0.8302, 0.6593, 0.9612], ["O", 0.6796, 0.9572, 0.9063], ["Hf", 0.6444, 0.5005, 0.9347], ["O", 0.0661, 0.5392, 0.9067], ["O", 0.5276, 0.1644, 0.8428], ["O", 0.8285, 0.1708, 0.9618], ["N", 0.6406, 0.9431, 0.8422], ["O", 0.0225, 0.5033, 0.6622], ["O", 0.3531, 0.1499, 0.7825], ["O", 0.2326, 0.1537, 0.7262], ["O", 0.406, 0.0812, 0.898], ["O", 0.3146, 0.5774, 0.9014], ["O", 0.1025, 0.5186, 0.7705], ["O", 0.9786, 0.2237, 0.9103], ["O", 0.1426, 0.5443, 0.8429], ["Hf", 0.8645, 0.0293, 0.9353], ["Hf", 0.6914, 0.5194, 0.6896], ["N", 0.0129, 0.1375, 0.7024], ["O", 0.6616, 0.859, 0.6612], ["O", 0.4075, 0.8463, 0.8996], ["N", 0.3177, 0.1684, 0.6655], ["Hf", 0.2903, 0.5836, 0.7473], ["Hf", 0.1689, 0.4723, 0.9382], ["Hf", 0.4953, 0.7935, 0.9359], ["O", 0.6588, 0.3281, 0.6619], ["O", 0.4895, 0.6098, 0.8464], ["O", 0.503, 0.4999, 0.9638], ["N", 0.1568, 0.8265, 0.9606], ["N", 0.9345, 0.3004, 0.7321], ["Hf", 0.8141, 0.974, 0.8117], ["O", 0.9637, 0.9745, 0.6581], ["O", 0.545, 0.0655, 0.7849], ["O", 0.7961, 0.7834, 0.7779], ["Ta", 0.0238, 0.688, 0.6934], ["Ta", 0.6509, 0.7589, 0.747], ["Ta", 0.3485, 0.345, 0.6907], ["N", 0.2345, 0.4109, 0.7188], ["N", 0.5975, 0.6654, 0.9069], ["O", 0.3549, 0.6615, 0.7956], ["O", 0.5246, 0.3936, 0.8948]]}, "definitions": "The barrier for holes is the channel's valence edge less the insulator's, and that for electrons is the insulator's conduction edge less the channel's. By our own rule, the glass's valence edge passes over one filled level for every 20 anions, which in oxides usually puts it 0.2 to 0.7 eV under the highest, and with nitrogen can put it further. Its conduction edge passes over up to as many empty levels that are spread over fewer than ten atoms.", "run_times": ["r²SCAN and HSE06 on the channel's crystal (8 atoms): 8 s on 16 vCPUs (Intel Xeon).", "melt, quench and vibrations of the glass with PET-MAD, 6 runs (99 atoms): 2,297 to 2,352 s each on 4 vCPUs (AMD EPYC).", "r²SCAN relaxation of the glass in the DFT code, 6 runs (99 atoms): 277 to 513 s each on 16 vCPUs (Intel Xeon).", "levels of the glass in the DFT code, once with HSE06 and twice with dielectric-dependent PBE0, 6 runs (99 atoms): 551 to 1,464 s each on 16 vCPUs (Intel Xeon).", "melt and quench of the insulator on the channel with PET-MAD, 10 runs (277 atoms): 806 to 3,951 s each on 16 vCPUs (AMD EPYC, Intel Xeon).", "r²SCAN relaxation of the stack in the DFT code, 10 runs (373 atoms): 247 to 814 s each on 16 vCPUs (Intel Xeon)."]}